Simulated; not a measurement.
{"formula": "C8H5NiS5", "space_group": "P2_1", "property": "magnetic ground state among collinear orders", "method": {"name": "r²SCAN+rVV10", "program": "dft", "known_error": "On insulators without a U in our tests, it told rightly whether a magnet has a net moment or is an antiferromagnet in 124 of 135, missed measured ordered moments by 0.4 μB on average, and gave an order to 9 of 22 that really have none. Its competing phases and elements may have used any of our builds. Put on one zero, their energies agreed within 0.13 meV per atom in nine of ten, but about one magnetic run in fifty ended in another state."}, "notes": ["The moments are spins alone, and a site's is that within a sphere whose radius is about 0.4 of its atom's shortest bond.", "A label such as S1 counts that element's sites, in the structure's order.", "Without a U, the gap in r²SCAN+rVV10 of a compound with moments on an open d shell can be several times too narrow."], "caution": "Some of these results are doubtful; see the notes after them.", "values": {"magnetic_order": "antiferromagnetic", "kind_of_order_is_decided_in_this_method": true, "net_moment_μB_per_formula_unit": 0.0, "site_moments_μB": {"Ni": [0.42, -0.42], "S1": [0.04, -0.04], "S3": [0.04, -0.04]}, "list_of_orders": [{"order": "spins opposed in all of the Ni–Ni pairs at 5.78 Å, half at 6.66 Å and half at 7.40 Å", "energy_meV_per_magnetic_atom": -8.3}, {"order": "the ground state's order (spins opposed in all of the Ni–Ni pairs at 5.78 Å, all at 6.66 Å and all at 7.40 Å)", "energy_meV_per_magnetic_atom": -8.0}, {"order": "spins opposed in none of the Ni–Ni pairs at 5.78 Å, all at 6.66 Å and none at 7.40 Å", "energy_meV_per_magnetic_atom": -7.6}, {"order": "spins opposed in all of the Ni–Ni pairs at 5.78 Å, all at 6.66 Å and none at 7.40 Å", "energy_meV_per_magnetic_atom": -5.5}, {"order": "parallel spins", "energy_meV_per_magnetic_atom": 0}]}, "structure": {"cell": {"a": 5.772, "b": 7.848, "c": 11.663, "beta": 99.62}, "sites": [["Ni", "2a", 0.0265, -0.0033, 0.2712], ["C", "2a", 0.0634, 0.3301, 0.872], ["C", "2a", -0.0312, 0.1227, 0.1113], ["C", "2a", 0.0845, 0.9617, 0.1005], ["C", "2a", 0.1568, 0.9675, 0.5293], ["C", "2a", 0.2506, 0.5895, 0.8557], ["C", "2a", 0.2656, 0.4095, 0.8394], ["C", "2a", 0.3501, 0.0452, 0.4978], ["C", "2a", 0.4476, 0.0132, 0.7229], ["H", "2a", 0.023, 0.1957, 0.8682], ["H", "2a", 0.0424, 0.2466, 0.0988], ["H", "2a", 0.255, 0.946, 0.0752], ["H", "2a", 0.3784, 0.6833, 0.8398], ["H", "2a", 0.4075, 0.3435, 0.8086], ["S", "2a", 0.0827, 0.4159, 0.5726], ["S", "2a", 0.1684, 0.9337, 0.6769], ["S", "2a", 0.3543, 0.0967, 0.3551], ["S", "2a", 0.4235, 0.5937, 0.3895], ["S", "2a", 0.4215, 0.5084, 0.139]], "relaxed_in": "r²SCAN+rVV10", "starting_structure": "a measured one from the Crystallography Open Database"}, "ground_state": {"method": "r²SCAN+rVV10", "program": "dft", "energy_above_hull_meV_per_atom": 272}, "notes_on_the_results": {"notes": ["By their coarse meshes of k-points, the list's energies can be several meV off.", "Spins are opposed in all of the Ni–Ni pairs at 5.77 Å and in all at 6.67 Å. The spins form alternating (1 0 −2) layers, 4.4 Å apart.", "This is the lowest state found from 11 collinear starts. The list's distances and energies, per Ni, are from rougher runs with fewer k-points, on the structure relaxed from parallel spins. With the two compared states relaxed and with the full k-points, this state lies 8.8 meV per Ni below parallel spins. The order that is lowest in the list ends 2.5 meV per Ni above this one. The list leaves out further states, from −5.2 up."]}}